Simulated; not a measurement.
{"what": "The passage of one Zr atom through graphene with a six-atom hole (one ring) whose 6 rim atoms each carry one H.", "series": ["Metals through graphene with a six-atom hole (one ring) whose 6 rim atoms each carry one H (the metal changes)", "Zr through openings in graphene (the opening changes)", "Zr through sheets with a six-atom hole (one ring) whose 6 rim atoms each carry one H (the sheet changes)"], "method": "Plane-wave PAW DFT in our DFT code, with a smooth cutoff about 510 eV, Gaussian smearing of 0.05 eV, a dipole correction and a search for lower electronic states at each minimum and top. Structures, and every value that names no other method, are from r²SCAN+rVV10 on a shifted 2×2 k-mesh, at its own lattice constant. The values of HSE06+rVV10, rev-vdW-DF2, RPBE are single points at those structures, and not their own minima or saddles. HSE06's rVV10 has our DFT code's own fitted damping. RPBE has no dispersion. Each value under energies includes the change that r²SCAN+rVV10 gave on a shifted 4×4 k-mesh. The periodic cell is neutral, with one guest, and the sheet free-standing, with no substrate, metal film or field. Energies are static, with no zero-point or thermal terms, and with collinear spin and no spin–orbit coupling.", "search": "The learned potential PET-MAD-S 1.6 proposed the structures: it dropped the atom on up to ten spots of each face (or of one, where they're alike) and put it at 16 random places in the sheet, all within 3.4 Å of the defect's middle, and relaxed 8 ways through, of which 1 had its minima relaxed in DFT. The minima and tops given here were then relaxed in r²SCAN+rVV10, with every atom free and the cell fixed, the tops by a climbing elastic band. The atom was also dropped into the widest channel in r²SCAN+rVV10 itself. The path is the lowest over all those hops, which may be joined through copies by symmetry. Hops that looked far lower than the highest weren't climbed. No path was tried on which the atom stays behind in place of one of the sheet's, so a lower route may exist. The landings and the path were chosen on the coarser k-mesh. In choosing the deepest minimum, one more within 0.15 eV of the lowest was also compared on the finer one.", "lab_check": "The barriers are unchecked, as we found no measured one for a metal's passage through a known opening. Against related measurements, mostly on supported sheets or bulk crystals, r²SCAN+rVV10 missed two of our marks. Taking a top under the free atom's energy plus 0.3 eV as passable, it gave 4 of 5 reported outcomes (3 of them inferred with DFT's help), but not the only one that was blocked, Au at bilayer silica. For K on graphene it gave a binding 46% (0.46 eV) stronger, and a height just over 7% lower, than those on graphite, against marks of 25% and 7%. It met our marks on 6 bond lengths in graphene's holes (1.2% off on average; 4 are EXAFS fits of N-doped carbon powders) and on adatoms' sites and magnetism (5 of 6 right, but not Co's site).", "known_errors": "The search can miss a lower path or minimum. A second one, with other random starts and twice the effort, moved 5 of 58 random cases' barriers by over 0.1 eV: one down by 0.4 eV (53%), and four up by 8 to 14%. Another learned potential led DFT to a barrier over 0.1 eV lower in 2 of 27 (by 4 to 5%), and to such a deeper minimum in 1 of 28 (by 7% of its binding). Cells about twice as large moved 10 barriers by 0.05 eV on average (1.5% of their mean, but 45% of the smallest), and their binding energies by up to 7%, though the cases that depend most on the k-mesh weren't among them. In 4 cases VASP, on the same structures, differed by up to 0.02 eV in the barrier (at most 8%) and up to 0.13 eV in the binding energy (29% of that one).", "definitions": "A minimum counts if the guest has pulled none of the sheet's atoms from its place and lies within 4.2 Å of the defect's axis, or else only where no other was found. A landing is the lowest such one that an atom dropped from that side relaxed into, which can lie within the sheet, or at which the proposed paths stopped at over 0.5 Å from the middle on that side, if the way from there has the same top. A barrier is the path's top over that landing, so it leaves out the energy to get away again afterwards. The binding energy is the free atom's and the empty sheet's, less that of the deepest minimum that counts, which needn't lie on the path. A height is over the sheet's middle plane, as that lies about the atom. The solid metal is hcp Zr.", "empty_sheet": {"cell": "C66H6", "unstrained_lattice_constant_A": 2.455, "faces_are_alike": true, "widest_straight_channel_radius_to_the_nuclei_A": 1.82, "buckling_A": 0.02, "cell_moment_muB": {"r²SCAN+rVV10": 0.0, "HSE06+rVV10": 0.0, "rev-vdW-DF2": 0.0, "RPBE": 0.0}, "work_function_of_the_upper_face_eV": 4.26, "about": "This is the lowest form that was found from starts near the plain cut. One whose atoms have hopped to other sites could be lower.", "largest_move_as_the_opening_relaxed_A": 0.13}, "free_atom_moment_muB": {"r²SCAN+rVV10": 4.0, "HSE06+rVV10": 4.0, "rev-vdW-DF2": 2.0, "RPBE": 2.0}, "energies": {"barrier_from_above_eV": {"r²SCAN+rVV10": 0.82, "HSE06+rVV10": 0.96, "rev-vdW-DF2": 0.81, "RPBE": 0.9}, "binding_energy_eV": {"r²SCAN+rVV10": 2.24, "HSE06+rVV10": 2.4, "rev-vdW-DF2": 2.55, "RPBE": 1.88}, "top_over_the_free_atom_eV": {"r²SCAN+rVV10": -1.42, "HSE06+rVV10": -1.45, "rev-vdW-DF2": -1.74, "RPBE": -0.97}, "deepest_minimum_over_the_solid_metal_eV": {"r²SCAN+rVV10": 3.72}, "top_over_the_solid_metal_eV": {"r²SCAN+rVV10": 4.54}, "deepest_minimum_over_an_adatom_on_the_perfect_sheet_eV": {"r²SCAN+rVV10": -0.37, "HSE06+rVV10": -0.4, "rev-vdW-DF2": -0.4, "RPBE": -0.49}, "top_over_an_adatom_on_the_perfect_sheet_eV": {"r²SCAN+rVV10": 0.44, "HSE06+rVV10": 0.56, "rev-vdW-DF2": 0.41, "RPBE": 0.41}}, "agreement": {"barrier_from_above": "The 4 functionals span 0.15 eV (18% of r²SCAN+rVV10's value), and agree on the sign.", "binding_energy": "The 4 functionals span 0.67 eV (30% of r²SCAN+rVV10's value), and agree on the sign.", "top_over_the_free_atom": "The 4 functionals span 0.77 eV (54% of r²SCAN+rVV10's value), and agree on the sign."}, "rates": {"about": "log₁₀ of the passages a second of an atom at the upper landing, by Arrhenius's law with an assumed, and not calculated, attempt frequency of 10¹³ per second. It leaves out getting away on the far side, and the atom's leaving by easier ways.", "at_100_C": {"r²SCAN+rVV10": 1.9, "HSE06+rVV10": 0.0, "rev-vdW-DF2": 2.1, "RPBE": 0.8, "spread_in_decades": 2.0}, "at_400_C": {"r²SCAN+rVV10": 6.9, "HSE06+rVV10": 5.8, "rev-vdW-DF2": 6.9, "RPBE": 6.3, "spread_in_decades": 1.1}}, "landing_from_above": {"height_A": 1.8, "nearest_neighbours_A": {"C": [2.34, 2.34, 2.37, 2.37]}, "guest_hirshfeld_moment_muB": 1.74, "guest_bader_charge_e": 1.04, "largest_move_of_a_sheet_atom_A": 0.92, "cell_moment_muB": {"r²SCAN+rVV10": 2.0, "HSE06+rVV10": 2.0, "rev-vdW-DF2": 2.0, "RPBE": 2.0}, "work_function_of_the_upper_face_eV": 3.57}, "top_of_the_path": {"height_A": -0.81, "nearest_neighbours_A": {"H": [2.08, 2.1], "C": [2.25, 2.28]}, "guest_hirshfeld_moment_muB": 1.4, "guest_bader_charge_e": 1.26, "largest_move_of_a_sheet_atom_A": 0.85, "cell_moment_muB": {"r²SCAN+rVV10": 2.0, "HSE06+rVV10": 2.0, "rev-vdW-DF2": 1.95, "RPBE": 1.97}, "work_function_of_the_upper_face_eV": 3.95, "energy_of_bending_the_sheet_alone_eV": 2.2}, "lower_minimum_away_from_the_opening": {"under_the_deepest_that_counts_eV": 0.05, "height_A": 1.94, "from_the_axis_A": 4.32, "nearest_neighbours_A": {"C": [2.27, 2.37, 2.42, 2.42, 2.42, 2.42]}}, "path": {"about": "From above to below, in r²SCAN+rVV10, without the finer mesh. Energies count from the landing from above, and the images' include the smearing's entropy.", "steps": [{"minimum_eV": 0.0, "height_A": 1.8, "nearest_neighbours_A": {"C": [2.34, 2.34, 2.37, 2.37]}}, {"hop": "climbed", "top_eV": 0.85, "images_height_A": [1.8, 1.62, 1.79, 0.81, 0.43, 0.25, 0.4, -0.2, -0.35], "images_eV": [0.0, 0.34, 0.05, 0.85, 0.74, 0.82, 0.78, 0.83, 0.74], "images_cell_moment_muB": [2.0, 2.0, 2.0, 2.0, 2.0, 2.0, 0.0, 0.0, 2.0], "its_dips_relaxed": [{"minimum_eV": 0.04, "height_A": 1.8, "nearest_neighbours_A": {"C": [2.34, 2.34, 2.36, 2.36]}}, {"minimum_eV": 0.73, "height_A": 0.43, "nearest_neighbours_A": {"H": [2.06, 2.12, 2.14], "C": [2.21, 2.48, 2.62]}}]}, {"minimum_eV": 0.74, "height_A": -0.35, "nearest_neighbours_A": {"H": [2.03, 2.1, 2.17], "C": [2.24, 2.37]}}, {"hop": "climbed", "top_eV": 0.85, "images_height_A": [-0.35, -0.26, -0.41, -0.43, -0.81, -1.35, -1.77, -1.78, -1.67, -1.59], "images_eV": [0.74, 0.82, 0.77, 0.74, 0.85, 0.63, 0.08, 0.05, 0.2, 0.34], "images_cell_moment_muB": [2.0, 2.0, 2.0, 2.0, 2.0, 2.0, 2.0, 2.0, 2.0, 2.0], "its_dips_relaxed": [{"minimum_eV": 0.74, "height_A": -0.43, "nearest_neighbours_A": {"H": [2.05, 2.12, 2.14], "C": [2.2, 2.51, 2.58]}}, {"minimum_eV": 0.04, "height_A": -1.8, "nearest_neighbours_A": {"C": [2.34, 2.34, 2.36, 2.36]}}]}, {"minimum_eV": 0.34, "height_A": -1.59, "nearest_neighbours_A": {"C": [2.1, 2.35, 2.4]}}, {"hop": "climbed", "top_eV": "at one of its ends", "images_height_A": [-1.59, -1.69, -1.78, -1.76, -1.62, -1.62, -1.73, -1.8], "images_eV": [0.34, 0.18, 0.05, 0.08, 0.3, 0.33, 0.08, 0.0], "images_cell_moment_muB": [2.0, 2.0, 2.0, 2.0, 2.0, 2.0, 2.0, 2.0], "its_dips_relaxed": [{"minimum_eV": 0.04, "height_A": -1.8, "nearest_neighbours_A": {"C": [2.34, 2.34, 2.36, 2.36]}}]}, {"minimum_eV": 0.0, "height_A": -1.8, "nearest_neighbours_A": {"C": [2.34, 2.34, 2.37, 2.37]}}], "crosses_this_far_from_the_axis_A": 0.6}, "structures": {"about": "Cartesian positions in Å, from r²SCAN+rVV10, of the guest and of 24 of the sheet's atoms about its way.", "cell": [[14.728, 0.0, 0.0], [-7.364, 12.755, 0.0], [0.0, 0.0, 14.0]], "empty": ["C -1.22 3.55 0.00", "C 0.00 2.89 -0.01", "C 2.47 -2.83 0.00", "C 2.51 -1.45 0.00", "C 2.51 1.45 -0.01", "C 3.69 0.72 0.00", "C 1.22 3.55 -0.01", "C 2.47 2.83 -0.01", "C 3.69 -0.72 0.00", "C -3.69 0.72 0.00", "C -2.47 -2.83 0.01", "C -1.22 -3.55 0.01", "C -3.69 -0.72 0.00", "C -2.51 -1.45 0.01", "C -2.50 1.45 0.00", "C -2.47 2.83 0.00", "C 0.00 -2.89 0.01", "C 1.22 -3.55 0.00", "H -1.57 -0.91 0.01", "H -1.57 0.91 0.00", "H 0.00 1.82 -0.01", "H 1.57 0.91 -0.01", "H 1.57 -0.91 0.00", "H 0.00 -1.82 0.01"], "landing_from_above": ["Zr 1.25 -2.16 1.57", "C -1.22 3.55 0.16", "C 0.00 2.89 0.18", "C 2.47 -2.85 -0.33", "C 2.44 -1.41 -0.29", "C 2.50 1.44 0.02", "C 3.69 0.72 -0.02", "C 1.22 3.55 0.13", "C 2.47 2.82 0.08", "C 3.68 -0.71 -0.11", "C -3.68 0.72 0.13", "C -2.47 -2.84 -0.02", "C -1.23 -3.54 -0.10", "C -3.68 -0.72 0.09", "C -2.50 -1.44 0.02", "C -2.50 1.45 0.18", "C -2.47 2.83 0.16", "C 0.01 -2.82 -0.29", "C 1.24 -3.56 -0.33", "H -1.56 -0.92 0.02", "H -1.57 0.90 0.23", "H 0.00 1.82 0.22", "H 1.58 0.89 0.02", "H 1.69 -0.90 -0.90", "H -0.06 -1.92 -0.90"], "top_of_the_path": ["Zr 0.43 -0.71 -0.79", "C -1.22 3.56 0.04", "C 0.00 2.90 0.04", "C 2.46 -2.86 0.01", "C 2.43 -1.41 -0.02", "C 2.49 1.43 0.03", "C 3.69 0.71 -0.01", "C 1.22 3.56 -0.01", "C 2.46 2.82 -0.04", "C 3.69 -0.71 0.00", "C -3.69 0.73 0.08", "C -2.46 -2.84 0.02", "C -1.22 -3.54 -0.01", "C -3.69 -0.72 0.06", "C -2.51 -1.44 0.11", "C -2.51 1.45 0.15", "C -2.47 2.84 0.07", "C 0.03 -2.81 -0.01", "C 1.25 -3.57 0.01", "H -1.59 -0.92 0.37", "H -1.58 0.92 0.30", "H 0.00 1.82 0.07", "H 1.59 0.93 0.40", "H 1.73 -1.03 0.83", "H 0.03 -1.98 0.80"]}, "run_times": ["relaxation with r²SCAN+rVV10 in our DFT code (2 atoms): 4 s on 8 vCPUs (AMD EPYC).", "starting structures, relaxed by the learned potential PET-MAD-S 1.6 (72 atoms): 65 s on 4 vCPUs (AMD EPYC).", "r²SCAN+rVV10 relaxations in our DFT code, with searches for lower electronic states, 16 runs (72 to 73 atoms): 57 to 501 s each on 16 vCPUs (AMD EPYC).", "a search for resting places and paths, by the learned potential PET-MAD-S 1.6 (73 atoms): 2,118 s on 8 vCPUs (AMD EPYC).", "r²SCAN+rVV10 climbing elastic band in our DFT code, with a search for lower electronic states at its top, 4 runs (73 atoms): 1,600 to 7,031 s each on 16 vCPUs (AMD EPYC).", "single points in our DFT code, with searches for lower electronic states, by r²SCAN+rVV10, rev-vdW-DF2, RPBE, 5 runs (1 to 73 atoms): 148 to 1,502 s each on 16 vCPUs (AMD EPYC, Intel Xeon).", "HSE06+rVV10 single point in our DFT code, started from r²SCAN+rVV10's, with searches for lower electronic states, 2 runs (73 atoms): 1,668 to 3,435 s each on 16 vCPUs (Intel Xeon).", "single points in our DFT code, with searches for lower electronic states, by r²SCAN+rVV10 (72 atoms): 531 s on 16 vCPUs (Intel Xeon).", "HSE06+rVV10 single point in our DFT code, started from r²SCAN+rVV10's, with searches for lower electronic states, 2 runs (1 to 72 atoms): 25 to 26 s each on one H200.", "r²SCAN+rVV10 single points of the free atom in our DFT code, from 2 starts of its spin, with searches for lower electronic states (1 atoms): 140 s on 8 vCPUs (AMD EPYC).", "rev-vdW-DF2 single points of the free atom in our DFT code, from 2 starts of its spin, with searches for lower electronic states (1 atoms): 121 s on 8 vCPUs (AMD EPYC).", "RPBE single points of the free atom in our DFT code, from 2 starts of its spin, with searches for lower electronic states (1 atoms): 100 s on 8 vCPUs (AMD EPYC).", "HSE06+rVV10 single points of the free atom in our DFT code, from 2 starts of its spin, with searches for lower electronic states (1 atoms): 246 s on 8 vCPUs (AMD EPYC).", "r²SCAN+rVV10 relaxation of the solid metal in our DFT code (2 atoms): 12 s on 8 vCPUs (AMD EPYC)."]}